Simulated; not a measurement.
{"formula": "YSc2Ru", "space_group": "P4/mmm", "property": "Bader charges", "method": {"name": "r²SCAN, with Bader's analysis of the density", "program": "our DFT code", "known_error": "In our tests on over 100 crystals, our DFT code's and VASP's mean charges of an element differed by 0.01 e in the median, and by about 0.3 e at most, in perchlorates, where our DFT code's match a calculation with all the electrons."}, "notes": ["A Bader charge is not an oxidation state: in a salt it's usually smaller, and in an alloy it also counts how the atoms share the space.", "Our own script averages the atoms' charges, and gives any maximum of the density on a bond between two like atoms of a non-metal or metalloid to those atoms.", "Electrons between the atoms, as in an electride, count as an atom's unless the density has a maximum there."], "structure": {"cell": {"a": 3.257, "c": 8.563}, "sites": [["Y", "1a", 0, 0, 0], ["Sc", "2h", 0.5, 0.5, 0.3234], ["Ru", "1b", 0, 0, 0.5]], "relaxed_in": "r²SCAN", "starting_structure": "a calculated one from the Alexandria database"}, "values": {"mean_charges_e": {"Y": -0.04, "Sc": 1.17, "Ru": -2.31}, "mean_basin_volumes_Å3": {"Y": 31.6, "Sc": 14.7, "Ru": 29.8}}, "ground_state": {"method": "r²SCAN", "program": "our DFT code", "energy_above_hull_meV_per_atom": 63, "magnetic_order": "none"}, "run_times": {"this_property": ["Our DFT code, r²SCAN single point with Bader charges (4 atoms, 2,250 k-points): 30 s on 4 vCPUs (Intel Xeon)."]}}